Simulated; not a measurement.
{"material": "amorphous Si₆₃C₂₈N₉ at 2.342 g/cm³", "family": "covalent amorphous films", "design": {"base": "Si", "second": "N", "second_percent": 9, "third": "C", "third_percent": 28, "fourth": null, "fourth_percent": 0, "packing": 92}, "nominal_atomic_percent": {"C": 28.0, "N": 9.0, "Si": 63.0}, "method": "One cell of this glass, which learned potentials quenched from the melt and DFT then relaxed. One cell's values scatter about the glass's. Springs hindered gas molecules from forming while it was hot, and where there is Si they also hinder any O from bonding to C or H. The density is an input. So fast a quench leaves far more dangling bonds than a real film has, and the composition may really crystallise or unmix. VASP then calculated the cells in r²SCAN+rVV10 at one k-point, without spin. A cell counts as relaxed if no force is over 0.15 eV/Å. A learned potential proposes how the ions follow a strain or a field, and directions in which it slides are pinned. That can leave one cell's modulus a fifth too high. The moduli are Voigt's averages, an upper bound. Neighbours are counted within 0.4 Å of the sum of their covalent radii but not across four-membered rings, and their means are over the atoms other than hydrogen. The mean bond length averages each kind of bond's median, and leaves out bonds to hydrogen. The formation energy is from the elements' crystals and molecules, whose runs had their own cutoff and k-meshes, with no correction. The electrons' responses are plain r²SCAN's. The spectrum is of independent electrons on a finer mesh, with the empty bands raised by HSE06's shift. The index is at 633 nm, from ε∞ in a finite field, with that spectrum's dispersion. A defect's absorption can pull a cell's index below √ε∞.", "check_against_measurements": {"summary": "Against measurements on deposited films, at their measured densities, this method's mean error, and its root-mean-square error in a change, were: Young's modulus 15% high and 31% (9 cases, and 4 with no value); index 31% high and 76% (10 cases, and 7 with no value); dielectric constant κ 4% low and 23% (13 cases, and 1 with no value). Over amorphous materials of all sorts, they were 1% high and 2% for 50 bond lengths, and 1% high and 13% for 53 coordination numbers. The index did no better than predicting no change. No formation energy or thermal conductivity was compared.", "properties": {"Young's modulus": {"bar": "missed, with an error in a change of 31%, against a bar of 22% and 143% for predicting no change", "least_change_taken_as_resolved": "37%"}, "dielectric constant κ": {"bar": "missed, with an error in a change of 23%, against a bar of 15% and 40% for predicting no change", "least_change_taken_as_resolved": "27%"}, "mean bond length": {"bar": "missed, with an error in a change of 2.7% among films, against a bar of 2% and 22% for predicting no change", "least_change_taken_as_resolved": "4%"}, "mean coordination number": {"bar": "missed, with an error in a change of 13% (15% among films), against a bar of 10% and 69% for predicting no change", "least_change_taken_as_resolved": "17%"}}, "failed": {"refractive index": "an error in a change of 76%, against a bar of 3.5% and 18% for predicting no change"}}, "atoms_in_the_cell": {"C": 28, "N": 8, "Si": 62}, "density_g_per_cm3": 2.342, "youngs_modulus_gpa": 154.179, "mean_coordination": 3.857, "mean_bond_length_angstrom": 2.038, "formation_energy_ev_per_atom": 0.144, "pressure_gpa": -5.674, "bulk_modulus_gpa": 77.809, "shear_modulus_gpa": 65.903, "failures": [], "structure_from_the_learned_potential": {"cubic_cell_side_angstrom": 11.579, "positions_angstrom": {"C": [[0.903, 3.158, 5.767], [6.763, 2.27, 6.204], [2.713, 1.427, 3.561], [8.593, 3.629, 3.913], [3.771, 4.291, 11.328], [3.203, 10.236, 10.167], [1.462, 2.993, 1.44], [3.476, 7.477, 11.338], [11.079, 1.465, 3.513], [1.565, 1.216, 7.986], [2.93, 1.274, 10.936], [3.865, 10.338, 1.262], [5.267, 0.208, 4.854], [8.615, 2.399, 10.767], [1.73, 3.591, 9.097], [6.607, 4.354, 1.24], [6.97, 9.69, 5.11], [2.949, 4.479, 3.887], [7.733, 7.156, 4.233], [10.482, 2.761, 8.074], [5.731, 4.773, 7.795], [6.695, 10.877, 2.196], [0.01, 4.775, 3.391], [3.855, 2.62, 6.084], [5.558, 2.813, 3.433], [0.929, 11.283, 1.289], [9.357, 9.747, 3.125], [5.878, 0.242, 10.963]], "N": [[2.144, 5.997, 1.531], [9.578, 0.552, 1.361], [2.867, 11.305, 6.135], [10.111, 3.268, 1.413], [4.555, 0.811, 8.289], [6.908, 2.052, 8.727], [8.244, 0.693, 4.106], [11.547, 1.88, 10.74]], "Si": [[10.873, 8.554, 3.293], [4.476, 4.444, 6.426], [5.686, 3.878, 11.316], [3.722, 8.045, 4.848], [5.579, 6.76, 8.146], [10.85, 11.494, 0.235], [3.212, 9.664, 2.985], [7.868, 9.614, 1.74], [5.69, 5.72, 2.027], [4.24, 0.285, 9.933], [5.872, 10.593, 6.313], [2.719, 5.794, 5.319], [6.667, 10.063, 11.028], [2.467, 9.178, 8.719], [5.313, 0.007, 1.311], [0.058, 9.705, 7.66], [6.101, 8.095, 4.603], [6.444, 5.263, 9.644], [10.612, 8.269, 5.863], [8.588, 8.86, 4.738], [3.669, 9.687, 6.698], [8.811, 2.075, 1.009], [4.291, 1.885, 2.39], [6.804, 11.204, 3.952], [10.097, 1.694, 9.647], [6.797, 1.904, 10.438], [8.305, 2.107, 5.179], [5.369, 2.035, 5.103], [10.432, 6.175, 2.735], [2.54, 2.89, 4.816], [1.663, 4.62, 2.508], [9.601, 0.161, 3.09], [2.498, 11.169, 0.187], [8.653, 4.356, 10.283], [3.284, 1.245, 7.237], [0.007, 1.532, 5.309], [0.418, 4.918, 5.259], [1.584, 1.869, 9.782], [9.668, 11.185, 8.442], [3.383, 7.04, 9.457], [6.959, 7.574, 2.521], [10.373, 3.282, 3.172], [3.12, 2.729, 0.564], [1.078, 11.521, 6.658], [3.461, 11.503, 4.412], [1.147, 1.302, 2.458], [0.762, 2.932, 7.658], [3.74, 5.911, 0.76], [4.273, 9.178, 11.375], [7.079, 3.468, 7.613], [1.093, 9.466, 2.079], [1.697, 7.454, 0.588], [4.855, 4.532, 3.909], [2.787, 4.767, 9.794], [10.103, 4.995, 0.532], [8.787, 5.591, 4.34], [7.227, 3.161, 2.496], [6.248, 0.978, 7.572], [0.022, 3.248, 0.314], [9.861, 1.454, 6.832], [10.129, 5.897, 6.282], [9.37, 4.269, 8.003]]}}, "structure_relaxed_by_dft": {"cubic_cell_side_angstrom": 11.579, "positions_angstrom": {"C": [[0.907, 3.154, 5.769], [6.777, 2.262, 6.201], [2.725, 1.443, 3.555], [8.581, 3.604, 3.895], [3.757, 4.271, 11.31], [3.226, 10.224, 10.18], [1.444, 2.985, 1.434], [3.471, 7.481, 11.365], [11.087, 1.452, 3.502], [1.569, 1.209, 7.979], [2.917, 1.262, 10.945], [3.823, 10.344, 1.291], [5.285, 0.213, 4.812], [8.614, 2.421, 10.733], [1.668, 3.575, 9.139], [6.597, 4.334, 1.214], [6.97, 9.698, 5.063], [2.958, 4.481, 3.884], [7.707, 7.126, 4.243], [10.465, 2.751, 8.045], [5.755, 4.823, 7.765], [6.693, 10.815, 2.064], [11.571, 4.766, 3.4], [3.867, 2.617, 6.094], [5.557, 2.832, 3.439], [0.923, 11.276, 1.285], [9.392, 9.753, 3.129], [5.868, 0.289, 11.012]], "N": [[2.142, 6.004, 1.544], [9.595, 0.563, 1.331], [2.903, 11.308, 6.13], [10.114, 3.267, 1.388], [4.564, 0.811, 8.302], [6.895, 2.063, 8.712], [8.219, 0.673, 4.039], [11.51, 1.804, 10.738]], "Si": [[10.864, 8.506, 3.327], [4.497, 4.456, 6.419], [5.684, 3.896, 11.271], [3.71, 8.047, 4.846], [5.671, 6.825, 8.1], [10.86, 11.462, 0.218], [3.22, 9.68, 3.015], [7.982, 9.546, 1.785], [5.723, 5.714, 2.011], [4.248, 0.289, 9.946], [5.892, 10.611, 6.27], [2.689, 5.786, 5.311], [6.635, 10.131, 11.486], [2.481, 9.176, 8.712], [5.253, 0.066, 1.332], [0.036, 9.753, 7.656], [6.076, 8.093, 4.541], [6.418, 5.289, 9.637], [10.59, 8.25, 5.887], [8.574, 8.841, 4.745], [3.716, 9.693, 6.7], [8.806, 2.08, 0.977], [4.281, 1.942, 2.399], [6.789, 11.174, 3.873], [10.051, 1.685, 9.598], [6.788, 1.937, 10.431], [8.302, 2.082, 5.153], [5.377, 2.045, 5.106], [10.403, 6.147, 2.714], [2.546, 2.897, 4.834], [1.647, 4.598, 2.531], [9.614, 0.18, 3.064], [2.485, 11.159, 0.175], [8.627, 4.401, 10.279], [3.298, 1.264, 7.251], [0.025, 1.508, 5.304], [0.401, 4.915, 5.27], [1.559, 1.818, 9.782], [9.572, 11.162, 8.414], [3.427, 7.029, 9.429], [6.956, 7.565, 2.512], [10.359, 3.265, 3.162], [3.097, 2.737, 0.556], [1.123, 11.516, 6.621], [3.478, 11.534, 4.416], [1.154, 1.314, 2.461], [0.738, 2.917, 7.652], [3.762, 5.864, 0.745], [4.282, 9.192, 11.429], [7.092, 3.48, 7.604], [1.062, 9.527, 2.154], [1.901, 7.57, 0.845], [4.87, 4.556, 3.922], [2.794, 4.742, 9.757], [10.09, 4.975, 0.528], [8.763, 5.561, 4.337], [7.212, 3.152, 2.469], [6.259, 0.973, 7.569], [0.02, 3.227, 0.284], [9.864, 1.417, 6.793], [10.103, 5.871, 6.291], [9.382, 4.289, 8.033]]}}, "run_times": ["melt and quenches on learned NEPs in LAMMPS, and an anneal on PET-MAD-S 1.6, 6 runs (98 to 102 atoms): 4,194 to 4,404 s each on 4 vCPUs (AMD EPYC).", "r²SCAN+rVV10 relaxation in VASP, 6 runs (98 to 102 atoms): 348 to 1,273 s each on 16 vCPUs (AMD EPYC).", "r²SCAN response to a field in VASP, 2 runs (98 atoms): 969 to 2,167 s each on 16 vCPUs (AMD EPYC, Intel Xeon).", "r²SCAN+rVV10 force constants in VASP, 2 runs (98 atoms): 649 to 733 s each on 16 vCPUs (AMD EPYC).", "r²SCAN+rVV10 elastic constants in VASP, 6 runs (98 to 102 atoms): 744 to 1,563 s each on 16 vCPUs (AMD EPYC, Intel Xeon).", "HSE06 levels in VASP, 4 runs (98 to 102 atoms): 95 to 789 s each on 16 vCPUs (AMD EPYC, Intel Xeon).", "r²SCAN optical spectrum in VASP, 4 runs (98 to 102 atoms): 480 to 633 s each on 16 vCPUs (AMD EPYC, Intel Xeon).", "r²SCAN response to a field in VASP, with no result, 2 runs: 80 to 107 s each on 16 vCPUs (AMD EPYC)."]}